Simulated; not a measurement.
{"formula": "NdRhO3", "space_group": "Pnma", "property": "infrared spectrum", "method": {"name": "r²SCAN, from the harmonic vibrations at Γ and the Born charges", "program": "our DFT code", "known_error": "In our tests of r²SCAN on 200 measured infrared and Raman lines of 41 crystals, half of the frequencies were within 1.6% and nine in ten within 7%, soft ones worst, but no intensity was compared with a measurement; none of those tests used our PAW files with 4f in the core."}, "notes": ["By symmetry, the optical modes are 7Ag + 5B1g + 7B2g + 5B3g, seen in Raman spectra alone; 9B1u + 7B2u + 9B3u, seen in infrared spectra alone; and 8Au, seen in neither.", "Only a few kinds of bond are examined in naming a mode's motion, so it may also stretch others.", "The lines are at their harmonic, transverse frequencies. Stability away from Γ wasn't calculated. Intensities are areas, averaged over directions and for a mole of the formula as it's written. A relative one has the largest as 100, and is null where symmetry forbids the line. Brackets give the direction of the field that is absorbed. Only the main shares of the kinetic energy are given.", "The remaining notes are on the crystal's structure and ground state.", "Nd is calculated as trivalent, with its 4f electrons held in the core, so their moment and levels are left out. Its PAW file is pslibrary's, regenerated with an added f projector that was set by agreement with VASP."], "caution": "The crystal's structure or ground state is in some doubt; see the notes after the results.", "structure": {"cell": {"a": 5.825, "b": 7.792, "c": 5.367}, "sites": [["Nd", "4c", 0.0759, 0.25, 0.4755], ["Rh", "4a", 0, 0, 0], ["O", "4c", 0.4667, 0.25, 0.6086], ["O", "8d", 0.1965, 0.5525, 0.6859]], "relaxed_in": "r²SCAN", "starting_structure": "a measured one from the Crystallography Open Database"}, "values": {"infrared_active_lines": 25, "strongest_line_cm-1": 561, "its_intensity_km_per_mol": 748, "total_intensity_km_per_mol": 3417, "highest_polar_longitudinal_frequency_cm-1": 628, "lines": [{"frequency_cm-1": 86, "symmetry": "Au", "relative_intensity": null, "raman_active": false, "kinetic_energy": "Nd 70%, Rh 19%"}, {"frequency_cm-1": 102, "symmetry": "Ag", "relative_intensity": null, "raman_active": true, "kinetic_energy": "Nd 93%"}, {"frequency_cm-1": 102, "symmetry": "B2g", "relative_intensity": null, "raman_active": true, "kinetic_energy": "Nd 96%"}, {"frequency_cm-1": 117, "symmetry": "B3u (∥ a)", "relative_intensity": 2, "raman_active": false, "kinetic_energy": "Nd 76%, Rh 18%"}, {"frequency_cm-1": 133, "symmetry": "B1u (∥ c)", "relative_intensity": 0, "raman_active": false, "kinetic_energy": "Nd 71%, Rh 23%"}, {"frequency_cm-1": 140, "symmetry": "Au", "relative_intensity": null, "raman_active": false, "kinetic_energy": "Rh 59%, Nd 26%"}, {"frequency_cm-1": 141, "symmetry": "B3g", "relative_intensity": null, "raman_active": true, "kinetic_energy": "Nd 98%"}, {"frequency_cm-1": 148, "symmetry": "Ag", "relative_intensity": null, "raman_active": true, "kinetic_energy": "Nd 95%"}, {"frequency_cm-1": 149, "symmetry": "B1g", "relative_intensity": null, "raman_active": true, "kinetic_energy": "Nd 75%, O 25%"}, {"frequency_cm-1": 153, "symmetry": "B2u (∥ b)", "relative_intensity": 0, "raman_active": false, "kinetic_energy": "Rh 77%, O 22%"}, {"frequency_cm-1": 154, "symmetry": "B1u (∥ c)", "relative_intensity": 21, "raman_active": false, "kinetic_energy": "Nd 50%, Rh 40%"}, {"frequency_cm-1": 161, "symmetry": "B2u (∥ b)", "relative_intensity": 19, "raman_active": false, "kinetic_energy": "Nd 47%, Rh 44%"}, {"frequency_cm-1": 167, "symmetry": "Au", "relative_intensity": null, "raman_active": false, "kinetic_energy": "Rh 84%, O 16%"}, {"frequency_cm-1": 170, "symmetry": "B3u (∥ a)", "relative_intensity": 11, "raman_active": false, "kinetic_energy": "Rh 49%, Nd 43%"}, {"frequency_cm-1": 172, "symmetry": "B2g", "relative_intensity": null, "raman_active": true, "kinetic_energy": "Nd 97%"}, {"frequency_cm-1": 222, "symmetry": "B3u (∥ a)", "relative_intensity": 0, "raman_active": false, "kinetic_energy": "Rh 87%"}, {"frequency_cm-1": 245, "symmetry": "Au", "relative_intensity": null, "raman_active": false, "kinetic_energy": "O 84%"}, {"frequency_cm-1": 246, "symmetry": "B1u (∥ c)", "relative_intensity": 8, "raman_active": false, "kinetic_energy": "Rh 87%"}, {"frequency_cm-1": 250, "symmetry": "B3u (∥ a)", "relative_intensity": 2, "raman_active": false, "kinetic_energy": "Rh 63%, Nd 27%"}, {"frequency_cm-1": 251, "symmetry": "B1g", "relative_intensity": null, "raman_active": true, "kinetic_energy": "O 81%, Nd 19%"}, {"frequency_cm-1": 251, "symmetry": "B2u (∥ b)", "relative_intensity": 3, "raman_active": false, "kinetic_energy": "Rh 96%"}, {"frequency_cm-1": 257, "symmetry": "Ag", "relative_intensity": null, "raman_active": true, "kinetic_energy": "O 97%"}, {"frequency_cm-1": 262, "symmetry": "B3g", "relative_intensity": null, "raman_active": true, "kinetic_energy": "O 99%"}, {"frequency_cm-1": 263, "symmetry": "B2u (∥ b)", "relative_intensity": 23, "raman_active": false, "kinetic_energy": "O 88%"}, {"frequency_cm-1": 266, "symmetry": "Au", "relative_intensity": null, "raman_active": false, "kinetic_energy": "Rh 85%"}, {"frequency_cm-1": 269, "symmetry": "B1u (∥ c)", "relative_intensity": 7, "raman_active": false, "kinetic_energy": "O 95%"}, {"frequency_cm-1": 278, "symmetry": "B1u (∥ c)", "relative_intensity": 0, "raman_active": false, "kinetic_energy": "Rh 76%, Nd 17%"}, {"frequency_cm-1": 296, "symmetry": "B2g", "relative_intensity": null, "raman_active": true, "kinetic_energy": "O 99%"}, {"frequency_cm-1": 318, "symmetry": "B3u (∥ a)", "relative_intensity": 6, "raman_active": false, "kinetic_energy": "O 94%"}, {"frequency_cm-1": 320, "symmetry": "Ag", "relative_intensity": null, "raman_active": true, "kinetic_energy": "O 96%"}, {"frequency_cm-1": 372, "symmetry": "B2g", "relative_intensity": null, "raman_active": true, "kinetic_energy": "O 97%"}, {"frequency_cm-1": 380, "symmetry": "B3u (∥ a)", "relative_intensity": 28, "raman_active": false, "kinetic_energy": "O 89%"}, {"frequency_cm-1": 408, "symmetry": "Ag", "relative_intensity": null, "raman_active": true, "kinetic_energy": "O 97%"}, {"frequency_cm-1": 408, "symmetry": "B1u (∥ c)", "relative_intensity": 6, "raman_active": false, "kinetic_energy": "O 90%"}, {"frequency_cm-1": 413, "symmetry": "B1g", "relative_intensity": null, "raman_active": true, "kinetic_energy": "O 94%"}, {"frequency_cm-1": 453, "symmetry": "B2g", "relative_intensity": null, "raman_active": true, "kinetic_energy": "O 97%"}, {"frequency_cm-1": 457, "symmetry": "B3g", "relative_intensity": null, "raman_active": true, "kinetic_energy": "O 99%"}, {"frequency_cm-1": 458, "symmetry": "Ag", "relative_intensity": null, "raman_active": true, "kinetic_energy": "O 99%"}, {"frequency_cm-1": 477, "symmetry": "B2u (∥ b)", "relative_intensity": 0, "raman_active": false, "kinetic_energy": "O 94%", "motion": "stretches Rh–O"}, {"frequency_cm-1": 483, "symmetry": "Au", "relative_intensity": null, "raman_active": false, "kinetic_energy": "O 89%"}, {"frequency_cm-1": 484, "symmetry": "B3u (∥ a)", "relative_intensity": 55, "raman_active": false, "kinetic_energy": "O 91%", "motion": "stretches Rh–O"}, {"frequency_cm-1": 497, "symmetry": "B1u (∥ c)", "relative_intensity": 15, "raman_active": false, "kinetic_energy": "O 94%", "motion": "stretches Rh–O"}, {"frequency_cm-1": 502, "symmetry": "B2g", "relative_intensity": null, "raman_active": true, "kinetic_energy": "O 100%"}, {"frequency_cm-1": 506, "symmetry": "Au", "relative_intensity": null, "raman_active": false, "kinetic_energy": "O 87%", "motion": "stretches Rh–O"}, {"frequency_cm-1": 515, "symmetry": "B3u (∥ a)", "relative_intensity": 5, "raman_active": false, "kinetic_energy": "O 87%"}, {"frequency_cm-1": 517, "symmetry": "B1u (∥ c)", "relative_intensity": 39, "raman_active": false, "kinetic_energy": "O 84%, Rh 16%"}, {"frequency_cm-1": 524, "symmetry": "B2u (∥ b)", "relative_intensity": 3, "raman_active": false, "kinetic_energy": "O 87%", "motion": "stretches Rh–O"}, {"frequency_cm-1": 542, "symmetry": "B1u (∥ c)", "relative_intensity": 48, "raman_active": false, "kinetic_energy": "O 93%", "motion": "stretches Rh–O"}, {"frequency_cm-1": 557, "symmetry": "Au", "relative_intensity": null, "raman_active": false, "kinetic_energy": "O 84%, Rh 16%", "motion": "stretches Rh–O"}, {"frequency_cm-1": 561, "symmetry": "B2u (∥ b)", "relative_intensity": 100, "raman_active": false, "kinetic_energy": "O 81%, Rh 19%", "motion": "stretches Rh–O"}, {"frequency_cm-1": 563, "symmetry": "B3u (∥ a)", "relative_intensity": 55, "raman_active": false, "kinetic_energy": "O 87%", "motion": "stretches Rh–O"}, {"frequency_cm-1": 565, "symmetry": "B1g", "relative_intensity": null, "raman_active": true, "kinetic_energy": "O 100%", "motion": "stretches Rh–O"}, {"frequency_cm-1": 567, "symmetry": "Ag", "relative_intensity": null, "raman_active": true, "kinetic_energy": "O 100%", "motion": "stretches Rh–O"}, {"frequency_cm-1": 567, "symmetry": "B3g", "relative_intensity": null, "raman_active": true, "kinetic_energy": "O 100%", "motion": "stretches Rh–O"}, {"frequency_cm-1": 573, "symmetry": "B2g", "relative_intensity": null, "raman_active": true, "kinetic_energy": "O 100%", "motion": "stretches Rh–O"}, {"frequency_cm-1": 611, "symmetry": "B3g", "relative_intensity": null, "raman_active": true, "kinetic_energy": "O 100%", "motion": "stretches Rh–O"}, {"frequency_cm-1": 616, "symmetry": "B1g", "relative_intensity": null, "raman_active": true, "kinetic_energy": "O 100%", "motion": "stretches Rh–O"}]}, "ground_state": {"method": "r²SCAN", "program": "our DFT code", "energy_above_hull_meV_per_atom": 0, "magnetic_order_without_4f_moments": "none"}, "notes_on_the_results": {"notes": ["The Born charges, as means over directions and each element's atoms, are 4.23 for Nd, 2.10 for Rh and −2.11 for O. A line's dipole needn't follow from the mean Born charges, since their principal values run from 1.60 to 2.75 for Rh and from −3.36 to −0.93 for O.", "The remaining notes are on the crystal's structure and ground state.", "In our tests on compounds of Rh, Ir, Pd, Pt or Au with oxygen or a halogen, so narrow a gap in r²SCAN was typically 45 to 65% narrower than HSE06's, which may itself be too wide."]}, "run_times": {"this_property": ["Our DFT code, r²SCAN DFPT Γ-point phonons, permittivity and Born charges with their ground state (20 atoms, 96 k-points, 384-point k-mesh for the field's response in a reduced basis): 17 min on 16 vCPUs (Intel Xeon)."]}}